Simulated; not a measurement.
{"material": "amorphous Ge₅₀Sn₁₅Sb₅Te₃₀", "nominal_atomic_percent": {"Ge": 50.0, "Sb": 5.0, "Sn": 15.0, "Te": 30.0}, "how_its_cells_were_made": "A learned potential (a NEP) cooled 6 melts of about 100 atoms (starting temperature 1200 K) at 0.7 K/ps, under 0.3 GPa, and another, PET-MAD, annealed them. VASP, in r²SCAN+rVV10 without spin, then relaxed each glass's atoms and volume at 0 K. The melts were cooled under a load, which was chosen to bring six trial glasses near their measured densities. So fast a quench leaves more disorder than a real glass has, and the composition may really crystallise or unmix.", "cell": "Number 4 of 6. One cell's values scatter about the glass's.", "atoms_in_the_cell": {"Ge": 50, "Sb": 6, "Sn": 15, "Te": 30}, "structure": {"method": "A learned potential's quench, last relaxed in r²SCAN+rVV10 by our DFT code.", "cubic_cell_side_angstrom": 14.303, "positions_angstrom": {"Ge": [[5.18, 5.38, 4.66], [6.13, 7.56, 5.26], [6.01, 13.36, 4.44], [10.98, 7.64, 10.44], [4.37, 9.3, 5.17], [3.95, 9.81, 7.59], [9.16, 6.27, 0.4], [7.34, 6.72, 11.13], [3.05, 1.67, 12.07], [1.38, 6.1, 12.34], [10.5, 5.61, 9.18], [11.46, 9.74, 0.29], [7.66, 2.84, 9.61], [11.48, 9.7, 2.8], [5.73, 4.13, 8.77], [1.11, 5.47, 0.38], [3.89, 3.61, 10.39], [1.41, 3.83, 4.4], [5.54, 11.02, 3.77], [9.46, 2.22, 7.97], [8.76, 4.74, 10.77], [2.95, 5.74, 3.73], [5.27, 9.71, 0.28], [7.19, 6.31, 1.81], [7.53, 7.46, 7.24], [9.35, 8.61, 13.97], [2.51, 2.62, 6.38], [13.8, 10.08, 3.63], [7.7, 10.27, 2.91], [5.19, 7.23, 0.69], [9.77, 11.19, 3.89], [3.35, 5.72, 1.33], [3.5, 5.85, 11.26], [13.03, 7.95, 13.99], [7.83, 7.92, 3.54], [4.53, 4.07, 6.61], [13.92, 6.96, 1.82], [8.98, 8.51, 11.55], [6.61, 4.25, 3.0], [5.92, 11.18, 8.12], [6.31, 13.32, 6.91], [12.03, 6.48, 12.31], [13.69, 4.95, 11.39], [5.36, 6.81, 12.57], [7.67, 10.19, 0.48], [6.22, 6.53, 8.99], [14.08, 13.98, 13.21], [2.45, 0.2, 7.09], [2.33, 8.11, 4.25], [7.97, 9.78, 7.96]], "Sb": [[10.27, 4.59, 12.99], [8.65, 10.86, 10.41], [1.68, 3.47, 8.82], [12.93, 4.59, 8.85], [5.94, 11.88, 10.73], [12.02, 1.79, 8.87]], "Sn": [[9.83, 6.2, 6.66], [2.57, 12.37, 5.33], [1.63, 2.89, 14.26], [11.33, 12.61, 10.11], [12.37, 12.72, 6.38], [0.52, 8.38, 9.26], [10.99, 12.03, 13.19], [12.15, 2.54, 3.9], [2.54, 12.57, 10.95], [10.42, 7.55, 4.12], [3.84, 7.63, 9.19], [6.47, 3.46, 13.3], [6.84, 2.14, 4.7], [7.56, 0.25, 10.53], [11.64, 2.34, 0.64]], "Te": [[8.83, 13.89, 7.67], [0.79, 1.93, 2.6], [13.63, 2.45, 12.43], [8.21, 12.48, 13.72], [13.3, 1.22, 6.3], [5.47, 0.8, 12.83], [1.66, 10.95, 8.33], [0.77, 8.65, 12.35], [10.23, 0.74, 11.54], [3.77, 0.33, 3.94], [2.28, 13.64, 13.86], [4.22, 11.73, 1.62], [12.28, 13.63, 0.91], [14.27, 12.64, 4.08], [10.07, 10.09, 6.26], [7.52, 0.37, 2.55], [8.62, 2.39, 0.69], [10.47, 13.61, 4.35], [4.67, 3.37, 1.38], [0.11, 8.47, 5.63], [1.19, 0.53, 9.47], [13.95, 11.95, 11.47], [4.55, 9.43, 12.01], [11.03, 5.56, 2.12], [4.77, 0.53, 8.34], [12.16, 9.48, 9.08], [13.4, 4.9, 4.93], [2.59, 5.94, 7.25], [9.51, 3.43, 5.58], [1.38, 9.21, 1.95]]}}, "density": {"method": "The volume that VASP's r²SCAN+rVV10 gave after the learned potential's quench.", "known_error": "It was about 4% under the measured density in 32 chalcogenide glasses and films.", "g_per_cm3": 5.66}, "thermal_conductivity": {"method": "Calculated by the harmonic theory of Allen and Feldman, in r²SCAN+rVV10 without spin, by our plane-wave PAW DFT code. That relaxed the cell's atoms again at its volume, to 0.003 eV/Å, and found its force constants by perturbation theory, at 300 eV and Γ. They were interpolated to 4×4×4 wavevectors. The long-ranged forces of the Born charges are left out in this cell, where the filled and empty levels at that k-point, which may be a defect's, lie within 0.5 eV, and the levels there are smeared by 0.05 eV. A mode's diffusivity sums its couplings to the others by the heat flux, and we gave that sum's delta function a Gaussian's standard deviation of 0.37 meV, which is four spacings of the lower half of the modes. The modes have Bose–Einstein statistics, and the structure is frozen at every temperature. Anharmonicity, the long free paths of sound waves, any electrons' heat and a film's interfaces are left out.", "known_error": "It usually reads low, and it failed its check on changes. For about 35 chalcogenide glasses and films at room temperature, it gave a median of about 0.75 of the measured value, and 0.6 to 1.15 for eight in ten. Most bulk selenides read about 0.7, as did Ge₂Sb₂Te₅, the best-measured film, while one laboratory's films and two Te-rich glasses mostly read high. It followed the changes among bulk Ge–Ga–Se glasses, but among like tellurides it did worse than assuming none. Other temperatures are unchecked, and many such glasses soften or crystallise below 600 K.", "at_300_k_w_per_m_k": 0.194, "along_x_y_and_z_at_300_k_w_per_m_k": [0.202, 0.173, 0.208], "by_temperature_w_per_m_k": {"100 K": 0.176, "150 K": 0.187, "200 K": 0.191, "250 K": 0.193, "300 K": 0.194, "400 K": 0.195, "500 K": 0.196, "600 K": 0.196}}, "run_times": ["r²SCAN+rVV10 relaxation, perturbation theory and Allen–Feldman sums in our DFT code (101 atoms): 804 s on 16 vCPUs (AMD EPYC)."]}